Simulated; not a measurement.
{"material": "amorphous SiO₂/largely crystalline HfO₂ with an oxide layer of 75% Y and 25% La", "family": "dipole layers between amorphous silica and largely crystalline hafnia", "design": {"dopant": "Y", "codopant": "La", "share": 25}, "added_cations_1e14_per_cm2": {"La": 1.81, "Y": 5.44}, "method": "Learned potentials made this structure. NEP89 quenched the two films, and PET-MAD relaxed them, and then, with every mass set to 25 u, melted the middle of the stack at 5000 K, held it at 3200 K for 4.5 ps, cooled it to 1400 K in 9 ps and then to 100 K, and relaxed it. r²SCAN at 500 eV (PAW, Γ point, dipole correction) then relaxed it for up to 12 steps, towards 0.12 eV/Å. Atoms tagged 0 stayed where the potentials put them, and those tagged 2 moved as one body. The undoped stacks' and crystalline oxides' values were calculated beforehand in the DFT code, with the same PAW files. A threshold shift is the vacuum step of a blank, which is the same stack with a layer of HfO₂, less this stack's.", "check_against_measurements": "This method missed its check: for six elements, differences between mean shifts were 0.32 V off, where 0.25 was allowed and predicting no change gives 0.44. That supports a large change's direction, and not its size. The other quantities are unchecked. Measured with Y alone, in other stacks: −0.14 V for 0.1 nm of its oxide, and −0.22 V for 0.7 nm (Zheng et al., IEEE Transactions on Electron Devices, 2022).", "limits": "There is no silicon channel, gate metal or fixed charge, and the layer was put at the interface by hand. The potentials have no explicit long-range electrostatics. PET-MAD's energies favour large dipoles more than r²SCAN's do, so it probably exaggerates differences between layers. The slab's free faces can set its gap. The melt's height is fixed by an assumed volume for each oxide, which the added thickness mostly repeats.", "note": "This is one small glass. Its step scatters from glass to glass by 0.6 to 1.2 V, depending on the layer, so only the mean of many is a prediction. A state's shares are as the DFT code divides it among the atoms, and another division would give other shares.", "zero_of_the_shifts": "The blank only adds HfO₂ to HfO₂, which should shift nothing, yet its vacuum step lies 0.26 ± 0.05 V from that of the stack with no layer, for an unknown cause. So the zero of these shifts is unsure by about that much, and those from the blank were mostly more negative than the measured ones.", "threshold_shift_of_all_cells_V": {"mean": -0.357, "standard_error": 0.072, "cells": 128, "mean_from_the_stack_with_no_layer": -0.092}, "r2SCAN": {"vacuum_step_hafnia_less_silica_eV": -0.993, "slab_gap_eV": 3.69, "highest_filled_state_shares": {"Si": 0.0, "O": 0.95, "Hf": 0.05, "La": 0.0, "Y": 0.0}, "lowest_empty_state_shares": {"Si": 0.0, "O": 0.45, "Hf": 0.55, "La": 0.0, "Y": 0.0}, "threshold_shift_V": -0.168, "largest_force_left_eV_per_angstrom": 0.078, "dopants": {"La": {"effective_coordination_number": 4.83, "oxygen_bond_angstrom": 2.38, "share_of_its_oxygens_on_Si": 0.5, "share_of_its_oxygens_on_Hf": 0.33}, "Y": {"effective_coordination_number": 5.58, "oxygen_bond_angstrom": 2.275, "share_of_its_oxygens_on_Si": 0.38, "share_of_its_oxygens_on_Hf": 0.62}}, "Si_O_Si_bridges": 41, "oxygens_on_one_Si": 14, "O_O_bonds": 0}, "structure_from_the_learned_potentials": {"cell_angstrom": [10.5, 10.5, 30.0], "elements": "Si Si O O Si O Si O Si Si O O O O O O Si O O Si O O Si O O O O O Si O O O O Si O O Si Si O O Si O Si Si O O Si Si O O O O O O Si O O O O O O O Si O O Si O Si Si O O Si O O O O O O Hf O Hf O O O Hf O O O O O O O Hf O O Hf O O O Hf O Hf Hf Hf Hf O Hf O Hf Hf O Hf O O O O O Hf O O Hf Hf O O Hf Hf O O O O O O O O O Hf Hf O O O Hf O Hf Hf La O O La O O Y O Y O O O Y Y O O O O Y Y", "tags": "01010000111000011101111001001111111001100001110001010110001110011110111022211112211121111122122211112122122121122121211221212111121112221121111211111111111111111111", "positions_angstrom": [[4.026, 0.804, 6.339], [9.08, 4.133, 10.952], [7.85, 9.579, 5.493], [6.697, 7.227, 10.26], [6.425, 9.243, 6.251], [7.815, 1.216, 8.707], [9.622, 6.257, 6.168], [5.628, 2.714, 8.986], [6.87, 6.067, 14.499], [2.414, 3.133, 10.635], [7.66, 4.702, 14.166], [0.784, 2.546, 5.648], [5.471, 4.987, 5.699], [0.204, 5.222, 5.468], [9.85, 6.064, 7.787], [4.283, 6.908, 8.996], [6.971, 2.198, 9.742], [2.058, 9.705, 9.472], [6.724, 6.075, 7.76], [5.854, 6.362, 9.155], [1.786, 3.025, 12.072], [1.876, 1.936, 9.604], [3.384, 3.178, 17.77], [9.876, 7.841, 5.821], [8.093, 5.905, 5.659], [4.622, 0.219, 12.572], [2.8, 4.302, 5.587], [1.184, 4.244, 7.661], [7.517, 6.84, 11.631], [6.516, 1.58, 11.206], [1.518, 6.536, 8.86], [2.014, 4.087, 17.714], [8.008, 3.421, 9.972], [4.613, 3.858, 9.345], [10.409, 4.545, 10.01], [3.598, 0.368, 7.872], [8.024, 10.09, 8.616], [2.878, 6.422, 9.698], [6.515, 6.68, 12.918], [4.524, 2.376, 6.183], [1.084, 0.961, 5.951], [5.212, 10.276, 5.867], [9.383, 9.387, 6.063], [9.329, 9.198, 11.341], [5.529, 5.021, 10.01], [2.758, 4.828, 10.17], [1.238, 4.073, 6.049], [2.177, 0.593, 8.661], [4.113, 4.438, 7.84], [4.84, 2.875, 13.052], [6.049, 7.687, 5.852], [5.358, 5.942, 15.019], [2.629, 0.649, 5.47], [8.375, 9.601, 10.104], [5.628, 1.549, 12.607], [6.734, 9.429, 7.853], [9.28, 9.691, 7.668], [1.032, 0.646, 7.539], [9.432, 3.195, 12.197], [3.976, 2.888, 10.507], [2.675, 7.488, 10.959], [10.432, 10.447, 5.37], [4.257, 4.004, 6.282], [9.681, 10.303, 12.435], [8.449, 5.568, 11.388], [1.748, 8.867, 10.799], [0.189, 8.47, 10.82], [0.467, 5.274, 8.681], [3.18, 10.255, 13.186], [8.448, 8.078, 12.147], [2.121, 9.853, 12.006], [6.55, 6.152, 6.166], [5.48, 9.888, 23.818], [7.946, 8.469, 22.476], [2.93, 10.012, 23.932], [9.441, 6.769, 19.805], [1.174, 3.15, 20.314], [0.126, 1.311, 21.893], [7.802, 2.834, 14.738], [10.453, 10.04, 23.975], [9.782, 1.465, 23.622], [3.592, 10.162, 16.826], [0.203, 8.306, 21.859], [1.56, 6.356, 19.975], [9.549, 4.803, 23.489], [1.382, 10.251, 20.27], [9.373, 10.163, 19.872], [4.376, 6.744, 19.243], [0.375, 10.34, 15.787], [0.148, 5.036, 21.834], [3.042, 6.669, 23.859], [7.97, 4.617, 22.305], [5.324, 1.308, 19.882], [0.545, 3.128, 23.768], [8.415, 6.495, 23.95], [6.702, 10.073, 22.249], [7.182, 4.941, 18.269], [6.383, 1.118, 18.182], [5.385, 5.025, 21.794], [2.725, 5.978, 18.344], [5.51, 1.413, 22.013], [5.48, 8.323, 19.726], [4.185, 8.352, 23.37], [1.875, 3.124, 22.243], [7.928, 10.039, 18.268], [2.698, 8.378, 21.956], [1.586, 10.075, 22.325], [0.245, 7.495, 15.119], [4.237, 1.165, 23.622], [10.457, 1.746, 16.321], [1.641, 8.673, 18.246], [9.607, 8.144, 23.527], [0.355, 6.555, 23.831], [5.396, 8.446, 21.749], [2.775, 4.917, 22.015], [6.761, 8.34, 18.251], [5.762, 1.856, 24.63], [5.752, 5.052, 19.72], [6.599, 1.274, 13.92], [8.632, 3.075, 24.331], [6.911, 6.444, 22.432], [10.417, 1.536, 19.717], [8.021, 0.985, 22.901], [10.371, 5.577, 17.722], [4.304, 5.052, 23.524], [10.421, 4.967, 19.682], [9.397, 8.661, 17.815], [4.227, 9.991, 19.66], [3.629, 1.953, 18.879], [3.461, 3.129, 23.693], [2.515, 6.642, 16.541], [6.741, 6.715, 20.401], [3.8, 2.597, 16.332], [5.533, 6.881, 23.806], [2.715, 1.26, 22.101], [1.668, 6.579, 22.261], [7.672, 2.951, 17.996], [6.701, 10.201, 20.229], [5.993, 4.408, 24.31], [6.288, 3.08, 19.833], [2.611, 10.459, 18.532], [7.421, 10.131, 16.272], [0.035, 8.508, 19.559], [6.822, 2.922, 23.391], [3.913, 6.654, 13.49], [0.93, 2.993, 15.081], [3.331, 8.906, 14.098], [9.032, 9.184, 14.815], [4.265, 4.437, 18.409], [1.12, 1.345, 18.077], [0.793, 5.41, 15.662], [7.81, 7.019, 15.423], [0.26, 1.67, 13.019], [9.228, 3.286, 19.488], [2.435, 0.967, 13.921], [2.446, 5.212, 14.127], [1.888, 8.732, 15.928], [8.358, 6.718, 17.662], [9.256, 1.44, 14.633], [9.006, 3.35, 16.413], [9.048, 1.309, 17.961], [6.56, 2.712, 16.253], [3.052, 3.119, 14.24], [5.496, 0.764, 16.099]]}, "structure_after_r2SCAN": {"cell_angstrom": [10.5, 10.5, 30.0], "elements": "Si Si O O Si O Si O Si Si O O O O O O Si O O Si O O Si O O O O O Si O O O O Si O O Si Si O O Si O Si Si O O Si Si O O O O O O Si O O O O O O O Si O O Si O Si Si O O Si O O O O O O Hf O Hf O O O Hf O O O O O O O Hf O O Hf O O O Hf O Hf Hf Hf Hf O Hf O Hf Hf O Hf O O O O O Hf O O Hf Hf O O Hf Hf O O O O O O O O O Hf Hf O O O Hf O Hf Hf La O O La O O Y O Y O O O Y Y O O O O Y Y", "tags": "01010000111000011101111001001111111001100001110001010110001110011110111022211112211121111122122211112122122121122121211221212111121112221121111211111111111111111111", "positions_angstrom": [[4.026, 0.804, 6.339], [9.059, 4.174, 10.911], [7.85, 9.579, 5.493], [6.7, 7.275, 10.202], [6.425, 9.243, 6.251], [7.815, 1.216, 8.707], [9.622, 6.257, 6.168], [5.628, 2.714, 8.986], [6.893, 6.163, 14.386], [2.412, 3.16, 10.579], [7.732, 4.85, 14.001], [0.784, 2.546, 5.648], [5.471, 4.987, 5.699], [0.204, 5.222, 5.468], [9.85, 6.064, 7.787], [4.286, 6.913, 8.967], [7.0, 2.239, 9.694], [2.047, 9.695, 9.447], [6.724, 6.075, 7.76], [5.853, 6.373, 9.141], [1.753, 3.098, 11.997], [1.874, 1.94, 9.581], [3.37, 3.386, 17.564], [9.876, 7.841, 5.821], [8.093, 5.905, 5.659], [4.618, 0.308, 12.348], [2.8, 4.302, 5.587], [1.184, 4.244, 7.661], [7.505, 6.887, 11.573], [6.59, 1.633, 11.155], [1.52, 6.537, 8.842], [2.011, 4.31, 17.471], [8.029, 3.475, 9.879], [4.62, 3.867, 9.344], [10.425, 4.551, 10.015], [3.598, 0.368, 7.872], [8.024, 10.09, 8.616], [2.885, 6.424, 9.669], [6.465, 6.752, 12.826], [4.524, 2.376, 6.183], [1.084, 0.961, 5.951], [5.212, 10.276, 5.867], [9.383, 9.387, 6.063], [9.351, 9.186, 11.299], [5.537, 5.034, 10.006], [2.786, 4.828, 10.111], [1.238, 4.073, 6.049], [2.177, 0.593, 8.661], [4.113, 4.438, 7.84], [4.908, 2.941, 12.982], [6.049, 7.687, 5.852], [5.421, 5.977, 14.986], [2.629, 0.649, 5.47], [8.376, 9.586, 10.086], [5.646, 1.6, 12.495], [6.734, 9.429, 7.853], [9.28, 9.691, 7.668], [1.032, 0.646, 7.539], [9.344, 3.23, 12.174], [3.974, 2.884, 10.496], [2.689, 7.489, 10.928], [10.432, 10.447, 5.37], [4.257, 4.004, 6.282], [9.726, 10.335, 12.332], [8.437, 5.619, 11.312], [1.746, 8.849, 10.769], [0.194, 8.425, 10.784], [0.467, 5.274, 8.681], [3.224, 10.349, 13.049], [8.457, 8.096, 12.124], [2.106, 9.842, 11.972], [6.55, 6.152, 6.166], [5.477, 10.104, 23.563], [7.943, 8.685, 22.22], [2.928, 10.228, 23.676], [9.448, 6.966, 19.572], [1.172, 3.358, 20.056], [0.122, 1.535, 21.641], [7.816, 2.952, 14.484], [10.451, 10.255, 23.719], [9.779, 1.681, 23.366], [3.605, 10.348, 16.638], [0.197, 8.506, 21.608], [1.572, 6.567, 19.712], [9.546, 5.018, 23.233], [1.378, 10.454, 20.027], [9.382, 10.354, 19.656], [4.375, 6.96, 18.975], [0.411, 10.528, 15.556], [0.152, 5.243, 21.579], [3.039, 6.885, 23.604], [7.967, 4.833, 22.049], [5.324, 1.52, 19.636], [0.543, 3.344, 23.513], [8.412, 6.71, 23.694], [6.699, 10.289, 21.993], [7.177, 5.136, 18.012], [6.381, 1.317, 17.951], [5.386, 5.231, 21.535], [2.738, 6.205, 18.074], [5.507, 1.629, 21.757], [5.47, 8.527, 19.48], [4.182, 8.567, 23.114], [1.872, 3.34, 21.987], [7.927, 10.235, 18.069], [2.695, 8.594, 21.7], [1.584, 10.291, 22.07], [0.291, 7.673, 14.875], [4.234, 1.381, 23.367], [10.44, 1.904, 16.137], [1.675, 8.856, 18.025], [9.604, 8.36, 23.271], [0.352, 6.77, 23.575], [5.395, 8.653, 21.501], [2.773, 5.132, 21.759], [6.764, 8.542, 18.023], [5.76, 2.071, 24.375], [5.758, 5.259, 19.457], [6.61, 1.282, 13.789], [8.63, 3.29, 24.075], [6.908, 6.659, 22.176], [10.409, 1.749, 19.487], [8.018, 1.2, 22.645], [10.36, 5.782, 17.47], [4.302, 5.268, 23.268], [10.438, 5.162, 19.428], [9.415, 8.865, 17.58], [4.226, 10.206, 19.442], [3.607, 2.175, 18.688], [3.458, 3.345, 23.438], [2.564, 6.834, 16.249], [6.736, 6.923, 20.139], [3.809, 2.764, 16.157], [5.531, 7.097, 23.551], [2.712, 1.476, 21.846], [1.666, 6.795, 22.006], [7.656, 3.149, 17.728], [6.704, 10.408, 19.98], [5.99, 4.624, 24.055], [6.278, 3.289, 19.582], [2.623, 10.67, 18.319], [7.427, 10.3, 16.089], [0.048, 8.702, 19.32], [6.82, 3.138, 23.135], [3.923, 6.79, 13.555], [0.924, 3.09, 14.87], [3.46, 9.07, 14.024], [9.031, 9.326, 14.663], [4.252, 4.648, 18.182], [1.12, 1.546, 17.857], [0.766, 5.589, 15.414], [7.819, 7.174, 15.25], [0.28, 1.711, 12.934], [9.232, 3.502, 19.231], [2.496, 1.069, 13.775], [2.428, 5.298, 13.942], [1.897, 8.932, 15.739], [8.353, 6.923, 17.469], [9.229, 1.529, 14.479], [9.004, 3.516, 16.157], [9.038, 1.509, 17.76], [6.568, 2.873, 15.994], [3.052, 3.227, 14.081], [5.505, 0.913, 15.884]]}, "run_times": ["melt and quench of 2 cells with the learned potential PET-MAD, 64 runs (164 atoms): 2,254 to 5,238 s each on 4 vCPUs (AMD EPYC, Intel Xeon).", "r²SCAN relaxation, 128 runs (164 atoms): 128 to 759 s each on 16 vCPUs (AMD EPYC, Intel Xeon).", "HSE06 single point, 4 runs (164 atoms): 476 to 512 s each on 16 vCPUs (AMD EPYC)."]}